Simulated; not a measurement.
{"material": "amorphous SiO₂/largely crystalline HfO₂ with an oxide layer of 75% Ga and 25% Ba", "family": "dipole layers between amorphous silica and largely crystalline hafnia", "design": {"dopant": "Ga", "codopant": "Ba", "share": 25}, "added_cations_1e14_per_cm2": {"Ba": 1.81, "Ga": 5.44}, "method": "Learned potentials made this structure. NEP89 quenched the two films, and PET-MAD relaxed them, and then, with every mass set to 25 u, melted the middle of the stack at 5000 K, held it at 3200 K for 4.5 ps, cooled it to 1400 K in 9 ps and then to 100 K, and relaxed it. r²SCAN at 500 eV (PAW, Γ point, dipole correction) then relaxed it for up to 12 steps, towards 0.12 eV/Å. Atoms tagged 0 stayed where the potentials put them, and those tagged 2 moved as one body. The undoped stacks' and crystalline oxides' values were calculated beforehand in the DFT code, with the same PAW files. A threshold shift is the vacuum step of a blank, which is the same stack with a layer of HfO₂, less this stack's.", "check_against_measurements": "This method missed its check: for six elements, differences between mean shifts were 0.32 V off, where 0.25 was allowed and predicting no change gives 0.44. That supports a large change's direction, and not its size. The other quantities are unchecked. No measured shift was compared for Ba. No measured shift was compared for Ga.", "limits": "There is no silicon channel, gate metal or fixed charge, and the layer was put at the interface by hand. The potentials have no explicit long-range electrostatics. PET-MAD's energies favour large dipoles more than r²SCAN's do, so it probably exaggerates differences between layers. The slab's free faces can set its gap. The melt's height is fixed by an assumed volume for each oxide, which the added thickness mostly repeats.", "note": "This is one small glass. Its step scatters from glass to glass by 0.6 to 1.2 V, depending on the layer, so only the mean of many is a prediction. A state's shares are as the DFT code divides it among the atoms, and another division would give other shares.", "zero_of_the_shifts": "The blank only adds HfO₂ to HfO₂, which should shift nothing, yet its vacuum step lies 0.26 ± 0.05 V from that of the stack with no layer, for an unknown cause. So the zero of these shifts is unsure by about that much, and those from the blank were mostly more negative than the measured ones.", "threshold_shift_of_all_cells_V": {"mean": -0.39, "standard_error": 0.079, "cells": 128, "mean_from_the_stack_with_no_layer": -0.126}, "r2SCAN": {"vacuum_step_hafnia_less_silica_eV": -0.733, "slab_gap_eV": 3.998, "highest_filled_state_shares": {"Si": 0.0, "O": 0.95, "Hf": 0.05, "Ba": 0.0, "Ga": 0.0}, "lowest_empty_state_shares": {"Si": 0.09, "O": 0.6, "Hf": 0.02, "Ba": 0.02, "Ga": 0.27}, "threshold_shift_V": -1.12, "largest_force_left_eV_per_angstrom": 0.088, "dopants": {"Ba": {"effective_coordination_number": 6.13, "oxygen_bond_angstrom": 2.737, "share_of_its_oxygens_on_Si": 0.31, "share_of_its_oxygens_on_Hf": 0.69}, "Ga": {"effective_coordination_number": 3.83, "oxygen_bond_angstrom": 1.84, "share_of_its_oxygens_on_Si": 0.7, "share_of_its_oxygens_on_Hf": 0.3}}, "Si_O_Si_bridges": 39, "oxygens_on_one_Si": 18, "O_O_bonds": 0}, "structure_from_the_learned_potentials": {"cell_angstrom": [10.5, 10.5, 29.0], "elements": "Si Si Si O O O O O Si O O O O O O O O O Si O Si O O O Si O O O O O Si O Si O O Si Si O Si Si Si O O O Si O O O Si O O Si O Si Si O O O O O O O O Si O O O Si Si O Si Si Hf O O Hf Hf O Hf O O O O O O Hf O Hf O Hf Hf O O Hf Hf O O O O Hf O O Hf O O O O Hf Hf Hf O Hf O O O O O Hf O O O O O Hf O Hf Hf O Hf O O O Hf O Hf O O O O O Hf O O O Ba Ga O Ga O O Ga O Ga Ba O Ga O O O O O Ga O", "tags": "1010001100100101101101001010101101011000111101100110110100011001010110001221222122211212222212121222111211211122111121211121212211112222212111211111111111111111111", "positions_angstrom": [[5.056, 8.423, 13.082], [5.356, 6.507, 6.005], [5.596, 1.505, 9.299], [4.18, 5.397, 5.844], [1.628, 4.806, 5.772], [1.114, 8.47, 7.939], [4.828, 2.202, 10.526], [3.511, 4.502, 10.38], [8.049, 5.33, 6.216], [6.78, 2.412, 8.669], [1.218, 7.098, 14.038], [6.089, 2.103, 6.153], [2.906, 4.525, 8.068], [0.566, 2.182, 13.278], [0.042, 10.028, 6.14], [8.28, 5.449, 12.268], [5.953, 7.103, 12.831], [6.75, 5.894, 5.411], [2.794, 5.56, 9.3], [3.527, 7.018, 15.337], [1.043, 8.726, 6.346], [5.552, 8.096, 9.882], [2.514, 9.02, 5.787], [9.442, 9.755, 8.473], [0.732, 2.024, 9.554], [4.476, 9.098, 7.691], [3.485, 8.068, 12.97], [7.927, 3.803, 6.725], [3.151, 2.991, 12.399], [8.487, 1.21, 6.922], [0.314, 4.803, 10.477], [2.293, 1.859, 10.077], [0.017, 8.71, 9.096], [0.454, 4.565, 12.035], [3.513, 2.834, 6.131], [9.817, 1.793, 12.35], [7.626, 4.133, 12.905], [0.571, 7.324, 5.686], [4.574, 1.642, 6.504], [4.758, 7.742, 8.525], [3.376, 2.882, 10.752], [10.181, 1.62, 10.741], [6.317, 0.132, 9.805], [5.484, 9.603, 12.064], [0.358, 5.767, 6.125], [0.702, 3.611, 9.459], [0.381, 9.201, 10.609], [5.62, 6.753, 7.587], [9.351, 6.058, 8.651], [1.4, 5.963, 10.023], [9.29, 5.075, 9.918], [4.083, 9.208, 6.11], [1.483, 6.002, 17.389], [0.876, 4.847, 16.337], [9.804, 0.37, 7.344], [9.57, 7.453, 9.371], [4.896, 7.964, 5.386], [0.142, 5.61, 7.746], [4.504, 1.344, 8.109], [7.772, 8.684, 11.161], [1.724, 4.174, 15.134], [0.369, 1.413, 8.049], [4.37, 0.25, 5.686], [4.91, 7.778, 15.781], [9.456, 5.36, 5.39], [3.065, 5.477, 13.119], [3.315, 7.041, 8.691], [2.766, 6.887, 13.85], [6.304, 9.295, 10.686], [8.207, 6.273, 7.537], [3.06, 4.377, 6.445], [7.349, 2.369, 7.133], [6.378, 7.47, 18.308], [9.888, 5.207, 23.558], [6.391, 8.014, 23.614], [8.044, 10.157, 19.506], [1.141, 9.165, 23.183], [9.89, 10.457, 23.559], [8.139, 3.915, 23.187], [4.953, 1.043, 17.862], [1.14, 7.695, 21.792], [1.138, 5.171, 21.6], [2.888, 5.208, 23.554], [0.975, 0.906, 17.925], [6.091, 3.973, 12.452], [2.89, 1.332, 22.084], [9.301, 0.287, 12.795], [8.142, 9.164, 23.187], [6.386, 2.765, 23.614], [6.389, 1.328, 22.089], [1.139, 3.915, 23.182], [8.137, 2.444, 21.801], [6.824, 2.636, 16.109], [2.89, 6.581, 22.084], [8.269, 4.936, 19.483], [4.648, 10.421, 21.601], [4.623, 8.529, 17.19], [2.89, 8.018, 23.609], [4.645, 5.172, 21.602], [4.64, 3.915, 23.184], [5.101, 3.839, 17.608], [2.607, 6.422, 19.898], [1.177, 10.155, 19.445], [8.14, 7.694, 21.798], [9.726, 2.108, 16.079], [6.056, 6.652, 16.087], [8.139, 5.168, 21.604], [2.873, 7.503, 18.203], [9.692, 7.731, 18.057], [5.914, 4.486, 15.906], [4.642, 7.696, 21.796], [9.887, 1.329, 22.087], [3.114, 9.063, 19.412], [6.498, 3.743, 19.682], [4.593, 6.313, 18.267], [6.478, 6.297, 19.977], [8.139, 10.419, 21.604], [6.508, 2.313, 18.182], [6.389, 5.205, 23.561], [9.872, 1.025, 19.968], [8.322, 3.696, 17.8], [1.127, 8.536, 18.041], [1.138, 10.42, 21.6], [9.936, 2.2, 18.239], [9.893, 8.017, 23.61], [4.594, 10.455, 19.507], [4.643, 9.165, 23.185], [1.137, 2.444, 21.793], [1.193, 4.866, 19.448], [2.868, 0.985, 19.987], [6.427, 1.084, 19.98], [10.006, 6.294, 19.723], [6.391, 6.579, 22.088], [4.64, 2.446, 21.795], [9.889, 6.58, 22.086], [6.39, 10.455, 23.563], [2.891, 10.458, 23.553], [8.08, 6.328, 18.004], [2.888, 2.767, 23.608], [7.942, 8.852, 17.846], [4.699, 4.771, 19.511], [0.768, 3.741, 17.559], [9.89, 2.767, 23.612], [9.781, 9.068, 19.596], [8.458, 10.409, 15.483], [8.619, 3.486, 15.87], [9.137, 7.942, 13.233], [1.517, 3.766, 13.285], [2.93, 3.859, 19.375], [5.366, 8.865, 14.643], [7.699, 7.116, 12.358], [8.159, 1.034, 18.016], [9.552, 9.252, 11.85], [2.94, 2.26, 16.818], [4.494, 3.891, 14.848], [4.432, 4.242, 13.052], [7.626, 4.434, 14.567], [9.706, 8.156, 16.059], [9.987, 3.713, 19.739], [9.948, 5.338, 15.687], [8.526, 2.801, 12.61], [10.054, 7.066, 14.69], [6.172, 9.047, 19.572]]}, "structure_after_r2SCAN": {"cell_angstrom": [10.5, 10.5, 29.0], "elements": "Si Si Si O O O O O Si O O O O O O O O O Si O Si O O O Si O O O O O Si O Si O O Si Si O Si Si Si O O O Si O O O Si O O Si O Si Si O O O O O O O O Si O O O Si Si O Si Si Hf O O Hf Hf O Hf O O O O O O Hf O Hf O Hf Hf O O Hf Hf O O O O Hf O O Hf O O O O Hf Hf Hf O Hf O O O O O Hf O O O O O Hf O Hf Hf O Hf O O O Hf O Hf O O O O O Hf O O O Ba Ga O Ga O O Ga O Ga Ba O Ga O O O O O Ga O", "tags": "1010001100100101101101001010101101011000111101100110110100011001010110001221222122211212222212121222111211211122111121211121212211112222212111211111111111111111111", "positions_angstrom": [[5.104, 8.525, 13.014], [5.356, 6.507, 6.005], [5.609, 1.483, 9.287], [4.18, 5.397, 5.844], [1.628, 4.806, 5.772], [1.114, 8.47, 7.939], [4.824, 2.133, 10.525], [3.552, 4.467, 10.342], [8.049, 5.33, 6.216], [6.78, 2.412, 8.669], [1.251, 7.258, 13.698], [6.089, 2.103, 6.153], [2.906, 4.525, 8.068], [0.523, 1.936, 13.097], [0.042, 10.028, 6.14], [8.289, 5.405, 12.39], [5.954, 7.18, 12.744], [6.75, 5.894, 5.411], [2.81, 5.553, 9.305], [3.471, 7.075, 15.166], [1.043, 8.726, 6.346], [5.516, 8.104, 9.894], [2.514, 9.02, 5.787], [9.442, 9.755, 8.473], [0.703, 2.017, 9.545], [4.476, 9.098, 7.691], [3.525, 8.28, 12.86], [7.927, 3.803, 6.725], [3.169, 3.002, 12.364], [8.487, 1.21, 6.922], [0.314, 4.785, 10.477], [2.257, 1.863, 10.092], [0.017, 8.71, 9.096], [0.458, 4.492, 12.025], [3.513, 2.834, 6.131], [9.694, 1.676, 12.247], [7.567, 4.069, 12.907], [0.571, 7.324, 5.686], [4.574, 1.642, 6.504], [4.758, 7.742, 8.525], [3.391, 2.858, 10.727], [10.074, 1.587, 10.638], [6.358, 0.106, 9.717], [5.616, 9.701, 12.037], [0.358, 5.767, 6.125], [0.666, 3.604, 9.437], [0.421, 9.193, 10.588], [5.62, 6.753, 7.587], [9.351, 6.058, 8.651], [1.416, 5.933, 10.039], [9.286, 5.099, 9.941], [4.083, 9.208, 6.11], [1.541, 5.514, 17.173], [0.873, 4.5, 16.033], [9.804, 0.37, 7.344], [9.578, 7.452, 9.363], [4.896, 7.964, 5.386], [0.142, 5.61, 7.746], [4.504, 1.344, 8.109], [7.788, 8.611, 11.036], [1.825, 3.85, 14.901], [0.369, 1.413, 8.049], [4.37, 0.25, 5.686], [4.916, 7.685, 15.63], [9.456, 5.36, 5.39], [3.203, 5.674, 12.854], [3.315, 7.041, 8.691], [2.8, 7.013, 13.613], [6.346, 9.294, 10.632], [8.207, 6.273, 7.537], [3.06, 4.377, 6.445], [7.349, 2.369, 7.133], [6.372, 7.044, 18.058], [9.847, 4.7, 23.226], [6.35, 7.507, 23.281], [8.023, 9.703, 19.199], [1.1, 8.658, 22.85], [9.849, 9.95, 23.227], [8.098, 3.407, 22.855], [4.873, 0.493, 17.547], [1.099, 7.188, 21.46], [1.097, 4.664, 21.268], [2.848, 4.7, 23.221], [0.905, 0.445, 17.59], [6.068, 3.987, 12.337], [2.849, 0.824, 21.751], [9.106, 0.201, 12.638], [8.101, 8.657, 22.854], [6.346, 2.257, 23.282], [6.348, 0.821, 21.757], [1.098, 3.408, 22.849], [8.096, 1.936, 21.468], [6.507, 2.21, 15.806], [2.85, 6.074, 21.751], [8.174, 4.419, 19.157], [4.607, 9.913, 21.269], [4.626, 8.211, 17.148], [2.85, 7.51, 23.277], [4.604, 4.664, 21.27], [4.599, 3.408, 22.852], [4.918, 3.253, 17.404], [2.77, 5.845, 19.551], [1.149, 9.68, 19.12], [8.099, 7.187, 21.465], [9.55, 1.604, 15.718], [6.099, 6.588, 15.795], [8.098, 4.661, 21.271], [2.875, 7.024, 17.898], [9.667, 7.265, 17.756], [5.834, 4.385, 15.987], [4.601, 7.188, 21.463], [9.846, 0.822, 21.754], [3.033, 8.51, 19.208], [6.403, 3.275, 19.39], [4.66, 5.704, 17.679], [6.37, 5.805, 19.65], [8.098, 9.912, 21.272], [6.364, 1.806, 17.9], [6.348, 4.698, 23.228], [9.805, 0.548, 19.62], [8.151, 3.199, 17.469], [1.136, 8.031, 17.744], [1.097, 9.913, 21.267], [9.85, 1.713, 17.859], [9.852, 7.509, 23.278], [4.548, 9.877, 19.171], [4.602, 8.658, 22.852], [1.096, 1.937, 21.46], [1.11, 4.358, 19.116], [2.835, 0.463, 19.635], [6.359, 0.588, 19.653], [9.968, 5.801, 19.389], [6.35, 6.071, 21.755], [4.599, 1.938, 21.462], [9.848, 6.073, 21.753], [6.349, 9.948, 23.23], [2.85, 9.95, 23.22], [8.009, 5.829, 17.679], [2.847, 2.26, 23.275], [7.9, 8.375, 17.587], [4.557, 4.306, 19.18], [0.599, 3.333, 17.165], [9.849, 2.259, 23.279], [9.765, 8.588, 19.274], [8.226, 9.875, 15.225], [8.246, 2.787, 15.564], [9.145, 7.882, 13.1], [1.467, 3.476, 13.143], [2.803, 3.323, 19.051], [5.379, 8.891, 14.612], [7.688, 7.062, 12.267], [8.071, 0.562, 17.684], [9.546, 9.177, 11.769], [2.894, 1.803, 16.545], [4.504, 4.112, 14.759], [4.429, 4.358, 12.964], [7.516, 4.207, 14.58], [9.702, 7.872, 15.831], [9.902, 3.215, 19.375], [10.129, 5.21, 15.302], [8.478, 2.744, 12.576], [10.163, 6.874, 14.419], [6.184, 8.555, 19.372]]}, "run_times": ["melt and quench of 2 cells with the learned potential PET-MAD, 64 runs (163 atoms): 2,168 to 7,586 s each on 4 vCPUs (AMD EPYC, Intel Xeon).", "r²SCAN relaxation, 128 runs (163 atoms): 116 to 710 s each on 16 vCPUs (AMD EPYC, Intel Xeon).", "HSE06 single point, 4 runs (163 atoms): 454 to 679 s each on 16 vCPUs (AMD EPYC)."]}